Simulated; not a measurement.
{"formula": "La8AuZn2", "space_group": "C2/m", "property": "plasma frequency and Fermi velocity", "method": {"name": "r²SCAN", "program": "The DFT code and BoltzTraP2 26.3.1", "known_error": "In our tests on 28 metals, its plasma frequencies missed the measured ones by 13% in the median and were mostly too high, most of all in the magnets Fe and FeSn, at 1.7 and 2.6 times the measured."}, "notes": ["BoltzTraP2 interpolated the bands from 3630 irreducible k-points. The sums over the Fermi surface are at 300 K, without spin–orbit coupling. The plasma frequency is Drude's, unscreened. All electrons are taken to have one mean free path λ, which isn't calculated. Correlations that make electrons heavier are left out."], "values": {"plasma_frequency_eV": 2.32, "rms_fermi_velocity_1e5_m_per_s": 2.79, "resistivity_times_mean_free_path_1e-16_ohm_m2": 27.3, "lowest_plasma_frequency_eV": 2.03, "highest_plasma_frequency_eV": 2.56, "resistivity_times_mean_free_path_along_best_axis_1e-16_ohm_m2": 22.5, "resistivity_times_mean_free_path_along_worst_axis_1e-16_ohm_m2": 34.1}, "structure": {"cell": {"a": 18.828, "b": 5.353, "c": 6.956, "beta": 100.68}, "sites": [["La", "4i", 0.0891, 0, 0.4451], ["La", "4i", 0.1626, 0, 0.9533], ["La", "4i", 0.2999, 0, 0.6867], ["La", "4i", 0.4712, 0, 0.2292], ["Au", "2a", 0, 0, 0], ["Zn", "4i", 0.3053, 0, 0.2555]], "relaxed_in": "r²SCAN", "starting_structure": "a calculated one from the Alexandria database"}, "ground_state": {"method": "r²SCAN", "program": "dft", "energy_above_hull_meV_per_atom": 29, "magnetic_order": "none"}, "notes_on_the_results": {"notes": ["The plasma frequency is 2.56 eV along b, 2.34 at 12° from c and 2.03 at 12° from the normal to the bc plane, with a root mean square of 2.32. On their own k-mesh, these sums have 0.83 states per eV and atom at the Fermi level.", "The resistivity times λ is 22.5 × 10⁻¹⁶ Ω m² along b, 27.7 at 5° from c and 34.1 at 5° from the normal to the bc plane, with a harmonic mean of 27.3."]}, "run_times": {"this_property": ["r²SCAN single point with band energies, 11 runs (11 atoms, 144 k-points): from 16 s (bands at 69 k-points) to 86 s (bands at 1,210 k-points) on 16 vCPUs (AMD EPYC), summing to 8.9 min.", "BoltzTraP2, band interpolation and Boltzmann transport, 4 runs (11 atoms): from 2 s (9 bands, 69 irreducible k-points) to 8 s (10 bands, 1,332 irreducible k-points) on 4 vCPUs (Intel Xeon), summing to 15 s.", "BoltzTraP2, band interpolation and Boltzmann transport (11 atoms, 10 bands, 3,630 irreducible k-points): 49 s on 32 vCPUs (AMD EPYC).", "Together these used 2.8 vCPU-hours."]}}